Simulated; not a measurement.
{"formula": "NaRu2(P2O7)2", "space_group": "P-1", "property": "magnetic ground state among collinear orders", "method": {"name": "r²SCAN", "program": "dft", "known_error": "On oxides and halides that come out as metals without a U in our tests, it told rightly whether a magnet has a net moment or is an antiferromagnet in 25 of 44, and gave moments to 32 of 38 that have no magnetic order. Its competing phases and elements may have used any of our builds. Put on one zero, their energies agreed within 0.13 meV per atom in nine of ten, but about one magnetic run in fifty ended in another state."}, "notes": ["The moments are spins alone, and a site's is that within a sphere whose radius is about 0.4 of its atom's shortest bond. That holds only a third to three quarters of a 4d or 5d ion's spin.", "A label such as Ru1 counts that element's sites, in the structure's order.", "Without a U, r²SCAN can turn an insulating oxide or halide with moments into a metal.", "r²SCAN can give a metal moments that are too large, or that the real one lacks, and can choose the wrong order."], "caution": "Some of these results are doubtful; see the notes after them.", "values": {"magnetic_order": "ferromagnetic", "kind_of_order_is_decided_in_this_method": true, "net_moment_μB_per_formula_unit": 3.0, "magnetisation_T": 0.14, "site_moments_μB": {"Ru1": 0.88, "Ru2": 0.87, "O5": 0.05, "O6": 0.07}, "spin_polarisation_at_fermi_level_percent": -100, "whole_band_gap_of_the_insulating_spin_eV": 2.37, "list_of_orders": [{"order": "parallel spins", "energy_meV_per_magnetic_atom": 0}, {"order": "spins opposed in none of the Ru1–Ru1 pairs at 4.80 Å, none of the Ru1–Ru2 pairs at 5.27 Å, all at 5.50 Å and all of the Ru1–Ru1 pairs at 7.03 Å", "energy_meV_per_magnetic_atom": 4.4}, {"order": "spins opposed in none of the Ru1–Ru1 pairs at 4.80 Å, half of the Ru1–Ru2 pairs at 5.27 Å, half at 5.50 Å and all of the Ru1–Ru1 pairs at 7.03 Å", "energy_meV_per_magnetic_atom": 5.9}, {"order": "spins opposed in all of the Ru1–Ru1 pairs at 4.80 Å, none of the Ru1–Ru2 pairs at 5.27 Å, none at 5.50 Å and all of the Ru1–Ru1 pairs at 7.03 Å", "energy_meV_per_magnetic_atom": 18.3}]}, "structure": {"cell": {"a": 4.797, "b": 7.027, "c": 7.914, "alpha": 91, "beta": 92.28, "gamma": 106.51}, "sites": [["Na", "1a", 0, 0, 0], ["Ru", "1b", 0, 0, 0.5], ["Ru", "1e", 0.5, 0.5, 0], ["P", "2i", 0.0298, 0.6259, 0.7562], ["P", "2i", 0.3797, 0.7667, 0.3002], ["O", "2i", 0.1161, 0.8046, 0.6487], ["O", "2i", 0.1187, 0.3329, 0.0844], ["O", "2i", 0.1812, 0.9031, 0.2987], ["O", "2i", 0.1958, 0.5484, 0.3506], ["O", "2i", 0.2971, 0.5563, 0.7955], ["O", "2i", 0.3796, 0.1873, 0.5622], ["O", "2i", 0.4811, 0.7565, 0.12]], "relaxed_in": "r²SCAN", "starting_structure": "a calculated one from the Alexandria database"}, "ground_state": {"method": "r²SCAN", "program": "dft", "energy_above_hull_meV_per_atom": 0}, "notes_on_the_results": {"notes": ["By their coarse meshes of k-points, the list's energies can be several meV off.", "The polarisation is averaged over about 0.1 eV, and is negative since it favours the minority spin.", "The crystal's relaxation began in space group P1 with 21 atoms in the primitive cell, and ended within 0.03 Å of the higher symmetry of space group P-1.", "This is the lowest state found from 14 collinear starts. The list's distances and energies, per Ru, are from rougher runs with fewer k-points, on the structure relaxed from parallel spins. With the two compared states relaxed and with the full k-points, the best other state lies 4.2 meV per Ru higher. The list leaves out further states, from +6.1 up.", "It is a half-metal, with its gap in the majority spin.", "The ground state leaves out spin–orbit coupling, which is strong on Ru, and can change or remove the moments, and with them the order and any gap."]}}